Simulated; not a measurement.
{"formula": "SrSnS2", "space_group": "P2_1/c", "property": "dielectric response", "method": {"name": "r²SCAN perturbation theory for the field, and r²SCAN+rVV10 finite displacements for the vibrations, at 0 K", "program": "dft", "known_error": "In our tests against measurements, in r²SCAN, electronic permittivities of main-group and closed-shell compounds were typically 4% too high (65 crystals), and static ones under 20 were 4% off (85, mostly measured at room temperature)."}, "notes": ["The indices and the reflectance, at normal incidence, hold well below the gap and above the vibrations, and the polarisability is by Clausius and Mossotti's relation. A single permittivity is a mean over directions, and the single index and the reflectance follow from the mean electronic permittivity. The principal indices are listed lowest first, and the birefringence is their spread.", "Tensors have x along a and y in the plane of a and b, and a Born tensor is that of the atom at its site's listed position, with a row for each direction of the field. An element's sites are numbered in the structure's order.", "The listed frequencies are harmonic, at Γ and transverse, with each degenerate set given once. Stability away from Γ wasn't calculated.", "The values leave out spin–orbit coupling.", "The remaining notes are on the crystal's structure and ground state.", "The gap in r²SCAN+rVV10 is typically 20 to 30% too narrow, by our tests."], "structure": {"cell": {"a": 5.94, "b": 11.751, "c": 5.986, "beta": 95.4}, "sites": [["Sr", "4e", 0.0451, 0.1226, 0.2617], ["Sn", "4e", 0.4688, 0.6265, 0.7041], ["S", "4e", 0.097, 0.1236, 0.7663], ["S", "4e", 0.4479, 0.6543, 0.1357]], "relaxed_in": "r²SCAN+rVV10", "starting_structure": "a calculated one from the Open Quantum Materials Database"}, "values": {"static_permittivity": 17.6, "electronic_permittivity": 7.52, "ionic_permittivity": 10.1, "refractive_index": 2.74, "principal_refractive_indices": [2.711, 2.715, 2.799], "birefringence": 0.088, "reflectance_below_the_gap": 0.217, "electronic_polarisability_Å3_per_formula_unit": 17.0, "static_permittivity_tensor": [[17.2, 0, 0.3], [0, 17.7, 0], [0.3, 0, 18.0]], "electronic_permittivity_tensor": [[7.52, 0, -0.23], [0, 7.37, 0], [-0.23, 0, 7.67]], "born_charges_e": [{"site": "Sr", "mean": 2.62, "tensor": [[2.75, 0.28, 0.11], [-0.05, 2.56, 0.09], [0.11, 0.18, 2.54]]}, {"site": "Sn", "mean": 2.89, "tensor": [[2.83, -0.18, -0.23], [-0.52, 2.76, 0.03], [-0.35, -0.43, 3.09]]}, {"site": "S1", "mean": -2.58, "tensor": [[-3.75, 0.03, -0.16], [-0.16, -2.01, 0.01], [-0.01, -0.05, -1.99]]}, {"site": "S2", "mean": -2.93, "tensor": [[-1.83, -0.08, 0.28], [0.2, -3.31, -0.48], [0.24, -0.69, -3.64]]}], "infrared_active_frequencies_cm-1": [39, 68, 70, 81, 84, 90, 101, 105, 135, 185, 186, 200, 207, 207, 210, 218, 223, 231, 235, 245, 250], "permittivity_that_each_adds": [0.83, 0.03, 0.24, 0.06, 0.37, 0.44, 0.69, 0.03, 0.07, 1.79, 0.01, 1.86, 1.99, 0.96, 0.02, 0.04, 0.4, 0.01, 0.04, 0.07, 0.17], "other_optical_frequencies_cm-1": [34, 46, 52, 62, 68, 78, 84, 91, 92, 114, 119, 130, 189, 193, 202, 203, 212, 216, 219, 222, 234, 243, 246, 284], "highest_polar_longitudinal_frequency_cm-1": 298}, "ground_state": {"method": "r²SCAN+rVV10", "program": "dft", "energy_above_hull_meV_per_atom": 0, "magnetic_order": "none"}, "notes_on_the_results": {"notes": ["Of the 10.1 that the ions add to the mean permittivity, 1.99 comes from the vibration at 207 cm⁻¹ (kinetic energy 77% S and 14% Sn), 1.86 from that at 200 cm⁻¹ (78% S and 14% Sr) and 1.79 from that at 185 cm⁻¹ (79% S and 20% Sn). The lowest vibration that adds 0.1 or more is at 39 cm⁻¹ (54% Sr, 25% Sn and 21% S), and adds 0.83. The polar vibrations' mean frequency, weighted by what each adds and taken over inverse squares, is 102 cm⁻¹.", "The lowest optical vibration's kinetic energy is 43% Sr, 34% Sn and 23% S, and the highest one's 83% S and 15% Sn.", "The structure's symmetry forbids piezoelectricity."]}, "run_times": {"this_property": ["r²SCAN+rVV10 finite-difference Γ-point phonons with their ground state (16 atoms, 48 k-points): 5.1 min on 16 vCPUs (Intel Xeon).", "r²SCAN DFPT permittivity and Born charges with their ground state (16 atoms, 48 k-points, 256-point k-mesh for the density and further k-points of its own for the field's response): 3.2 min on 16 vCPUs (AMD EPYC).", "Together these used 2.2 vCPU-hours."]}}